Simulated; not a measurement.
{"formula": "Mg2Cd2TeSe3", "space_group": "C2", "property": "point defect", "of": {"defect": "Se on Te's site"}, "method": {"name": "DD-RSH-CAM supercell at one k-point, with the atoms held where r²SCAN+rVV10 left them after a search in PBEsol, and corrected for its size", "program": "VASP 6.6.1, with our DFT code for the band gap and the permittivities, and pydefect 0.10.1 for the correction", "known_error": "This sort of defect wasn't checked systematically, but donors' levels deeper than 0.1 eV were 0.4 eV from measured ones on average, and anion vacancies' 0.2 eV."}, "notes": ["Charges from +2 to −2 were calculated, in a supercell of 48 atoms whose images lie 11.5 Å apart. There, at one mean-value k-point, away from Γ, VASP relaxed 17 defect structures with PBEsol, and then, with r²SCAN+rVV10, the best at each charge that the defect held. A relaxation stops, often at its first step in the second functional, once it is predicted to gain under 4 meV more in the first or 8 meV in the second, and that gain is counted. One that runs out of steps may have up to 50 meV left. The size correction (after Kumagai and Oba) uses a static permittivity of 8.2 to 8.3 by axis.", "An electron that might trap itself beside it wasn't sought. Only the nearest neighbours are listed, so longer bonds may be left out.", "The remaining notes are on the crystal's structure and ground state.", "The gap in r²SCAN+rVV10 is typically 20 to 30% too narrow, by our tests.", "With spin–orbit coupling a gap in r²SCAN+rVV10 is usually too narrow, so it needn't be nearer the real one than the gap without."], "values": {"host_band_gap_eV": 3.01, "stable_charges": [0], "transition_levels": []}, "structure": {"cell": {"a": 13.672, "b": 6.128, "c": 6.129, "beta": 116.44}, "sites": [["Mg", "4c", 0.132, 0, 0.3975], ["Cd", "4c", 0.128, 0.4753, 0.8691], ["Te", "2a", 0, 0.7496, 0], ["Se", "2b", 0, 0.2245, 0.5], ["Se", "4c", 0.25, 0.2359, 0.2595]], "relaxed_in": "r²SCAN+rVV10", "starting_structure": "a calculated one from the Open Quantum Materials Database"}, "ground_state": {"method": "r²SCAN+rVV10", "program": "our DFT code", "energy_above_hull_meV_per_atom": 49, "magnetic_order": "none"}, "notes_on_the_results": {"notes": ["VASP then ran DD-RSH-CAM on two of the defect's structures and on the perfect cell, with the atoms held. Those are the states that were stable in r²SCAN or might become so, and the hybrid hasn't tested any other charge. The valence-band top is the perfect cell's highest level, moved by r²SCAN's step from its k-point to the true top, and the gap of 3.0 eV is DD-RSH-CAM's by our DFT code. These values leave out spin–orbit coupling, which narrows the ground state's gap by 0.15 eV. DD-RSH-CAM's share of exact exchange falls from 100% at short range to 18% at long range, which is the inverse of the crystal's electronic permittivity, and is half way between at 0.4 Å.", "The defect is neutral at every Fermi level, with no level found in the gap. No positive state was found to be stable in the gap (though the crossing (+2/0) lies only 0.03 eV inside the valence band). No negative state was found to be stable in the gap.", "Counting from the valence-band top, the study from r²SCAN+rVV10's energies, in HSE06's gap of 2.4 eV, has no level in the gap.", "At a charge of 0, it has 2 Mg at 2.58 Å and 2 Cd at 2.67 Å, where Te had 2 Mg at 2.76 Å and 2 Cd at 2.79 Å."]}, "run_times": {"this_property": ["Our DFT code, r²SCAN DFPT permittivity and Born charges with their ground state (8 atoms, 72 k-points, 7×7×7 k-mesh for the density and further k-points of its own for the field's response): 96 s on 16 vCPUs (Intel Xeon).", "Our DFT code, RPA@r²SCAN dielectric matrix at one q-point with its ground state (8 atoms, 4 k-points, 959 empty bands, 150 eV screening cutoff): 26 s on 16 vCPUs (AMD EPYC).", "Our DFT code, DD-RSH-CAM single point (8 atoms, 48 k-points): 77 s on 16 vCPUs (Intel Xeon 6975P-C).", "Our DFT code, r²SCAN single point, 2 runs (8 atoms): 8 s (36 k-points) and 30 s (200 k-points) on 4 vCPUs.", "Our DFT code, r²SCAN single point with band energies (8 atoms, 36 k-points, bands at 106 k-points): 9 s on 16 vCPUs (AMD EPYC).", "Our DFT code, r²SCAN single point with band energies, 2 runs (8 atoms): 8 s (75 k-points, bands at 4 k-points) and 13 s (36 k-points, bands at 5 k-points) on 4 vCPUs.", "Our DFT code, HSE06 single point (8 atoms, 48 k-points): 44 s on 16 vCPUs (AMD EPYC).", "Our DFT code, r²SCAN DFPT Γ-point phonons, permittivity and Born charges with their ground state (8 atoms, 72 k-points, 7×7×7 k-mesh for the density and further k-points of its own for the field's response): 2.6 min on 16 vCPUs (AMD EPYC).", "pydefect, finite-size charge corrections, 17 runs: 2 to 3 s each on 4 vCPUs (AMD EPYC), summing to 50 s.", "Its runs, timed or not, include those on the perfect crystal, and the semilocal search for the defect's structures."]}}